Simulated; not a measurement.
{"formula": "La6PtBr10", "space_group": "P-1", "property": "electric field gradients and quadrupole couplings", "method": {"name": "r²SCAN+rVV10", "program": "dft", "known_error": "In our tests on 74 crystals, 83 quadrupole couplings of various elements lay typically 10% from the measured ones, and within 25% four times in five, though small ones can be far off."}, "notes": ["The gradients are for atoms at rest. Vzz is the tensor's principal value of largest size. A coupling is the size of eQVzz/h, for the isotope's tabulated quadrupole moment Q (Stone, IAEA, INDC(NDS)-0833, 2021). A site's number counts its element's sites in the structure's order.", "Spin–orbit coupling is left out, which can move the gradients at and beside Pt. In our tests it moved some heavy elements' by next to nothing, and Bi's in Bi₂Se₃ by over half."], "caution": "Some of these results are doubtful; see the notes after them.", "values": {"sites": {"La1": {"Vzz_1e21_V_per_m2": -8.69, "asymmetry": 0.83, "isotope": "139La", "quadrupole_coupling_size_MHz": 43.3, "highest_NQR_line_MHz": 8.59}, "La2": {"Vzz_1e21_V_per_m2": 10.6, "asymmetry": 0.87, "isotope": "139La", "quadrupole_coupling_size_MHz": 53.0, "highest_NQR_line_MHz": 10.4}, "La3": {"Vzz_1e21_V_per_m2": -9.14, "asymmetry": 0.86, "isotope": "139La", "quadrupole_coupling_size_MHz": 45.5, "highest_NQR_line_MHz": 8.97}, "Pt": {"Vzz_1e21_V_per_m2": null}, "Br1": {"Vzz_1e21_V_per_m2": -10.5, "asymmetry": 0.73, "Vzz_axis": "at 77° to its shortest bond (to La)", "isotope": "79Br", "quadrupole_coupling_size_MHz": 78.3, "highest_NQR_line_MHz": 42.5}, "Br2": {"Vzz_1e21_V_per_m2": -2.83, "asymmetry": 0.7, "Vzz_axis": "at 60° to its shortest bond (to La)", "isotope": "79Br", "quadrupole_coupling_size_MHz": 21.1, "highest_NQR_line_MHz": 11.4}, "Br3": {"Vzz_1e21_V_per_m2": -10.0, "asymmetry": 0.61, "Vzz_axis": "at 77° to its shortest bond (to La)", "isotope": "79Br", "quadrupole_coupling_size_MHz": 74.8, "highest_NQR_line_MHz": 39.6}, "Br4": {"Vzz_1e21_V_per_m2": -6.58, "asymmetry": 0.61, "Vzz_axis": "at 65° to its shortest bond (to La)", "isotope": "79Br", "quadrupole_coupling_size_MHz": 49.1, "highest_NQR_line_MHz": 26.0}, "Br5": {"Vzz_1e21_V_per_m2": -6.63, "asymmetry": 0.71, "Vzz_axis": "at 85° to its shortest bond (to La)", "isotope": "79Br", "quadrupole_coupling_size_MHz": 49.5, "highest_NQR_line_MHz": 26.8}}}, "structure": {"cell": {"a": 7.821, "b": 9.889, "c": 9.338, "alpha": 119.69, "beta": 99.64, "gamma": 106.03}, "sites": [["La", "2i", -0.0023, 0.6551, 0.8419], ["La", "2i", 0.1267, 0.0417, 0.7515], ["La", "2i", 0.3924, 0.1751, 0.2488], ["Pt", "1a", 0, 0, 0], ["Br", "2i", 0.1328, 0.3891, 0.8814], ["Br", "2i", 0.1603, 0.7016, 0.5756], ["Br", "2i", 0.2698, 0.035, 0.4567], ["Br", "2i", 0.4387, 0.5165, 0.317], ["Br", "2i", 0.4435, 0.8311, 0.0467]], "relaxed_in": "r²SCAN+rVV10", "starting_structure": "a guess, made by putting other elements into a known structure and scaling its cell"}, "ground_state": {"method": "r²SCAN+rVV10", "program": "dft", "energy_above_hull_meV_per_atom": 19, "magnetic_order": "none"}, "notes_on_the_results": {"notes": ["In 10²¹ V/m², Vzz comes out as +11.5 (asymmetry 0.90) at Pt. That isn't given as a value, since it's what is left of large parts that cancel, on which our codes have disagreed.", "By Löwdin's projections, Br1's p orbital along the axis of Vzz holds 1.88 electrons, and the two across it 1.77 each on average; Br3's p orbital along the axis of Vzz holds 1.86 electrons, and the two across it 1.76 each on average; Br5's p orbital along the axis of Vzz holds 1.83 electrons, and the two across it 1.77 each on average. These counts move charge from anions to cations, so they compare only between sites with like neighbours, and to about 0.03 electron. In our tests an imbalance of under 0.2 electron followed the gradient poorly.", "Where the asymmetry is near 1, Vzz's sign and axis say little.", "The remaining notes are on the crystal's structure and ground state.", "The crystal's relaxation moved far from the starting structure.", "In r²SCAN+rVV10, a gap as narrow as this crystal's is often half the real one, or less."]}, "run_times": {"this_property": ["r²SCAN+rVV10 single point with electric field gradients (17 atoms, 80 k-points): 28 s on 16 vCPUs (Intel Xeon).", "r²SCAN+rVV10 single point (17 atoms, 80 k-points): 38 s on 16 vCPUs (Intel Xeon).", "Together these used 18 vCPU-minutes."]}}